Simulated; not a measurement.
{"formula": "BaTaF7", "space_group": "P2_1/m", "property": "electric field gradients and quadrupole couplings", "method": {"name": "r²SCAN", "program": "dft", "known_error": "In our tests on 74 crystals, 83 quadrupole couplings of various elements lay typically 10% from the measured ones, and within 25% four times in five, though small ones can be far off."}, "notes": ["The gradients are for atoms at rest. Vzz is the tensor's principal value of largest size. A coupling is the size of eQVzz/h, for the isotope's tabulated quadrupole moment Q (Stone, IAEA, INDC(NDS)-0833, 2021). A site's number counts its element's sites in the structure's order.", "Spin–orbit coupling is left out, which can move the gradients at and beside Ta. In our tests it moved some heavy elements' by next to nothing, and Bi's in Bi₂Se₃ by over half.", "The remaining notes are on the crystal's structure and ground state.", "The gap of a halide in r²SCAN is typically 25 to 35% too narrow, by our tests."], "caution": "Some of these results are doubtful; see the notes after them.", "values": {"sites": {"Ba": {"Vzz_1e21_V_per_m2": 3.22, "asymmetry": 0.81, "Vzz_axis": "along a", "isotope": "137Ba", "quadrupole_coupling_size_MHz": 18.4, "highest_NQR_line_MHz": 10.2}, "Ta": {"Vzz_1e21_V_per_m2": -8.23, "asymmetry": 0.26, "isotope": "181Ta", "quadrupole_coupling_size_MHz": 631, "highest_NQR_line_MHz": 134}, "F1": {"Vzz_1e21_V_per_m2": 8.79, "asymmetry": 0.57}, "F2": {"Vzz_1e21_V_per_m2": 8.76, "asymmetry": 0.49}, "F3": {"Vzz_1e21_V_per_m2": 9.8, "asymmetry": 0.07}, "F4": {"Vzz_1e21_V_per_m2": 8.45, "asymmetry": 0.57}, "F5": {"Vzz_1e21_V_per_m2": 8.66, "asymmetry": 0.53}}}, "structure": {"cell": {"a": 4.991, "b": 7.509, "c": 7.006, "beta": 94.13}, "sites": [["Ba", "2e", 0.0342, 0.25, 0.3112], ["Ta", "2e", 0.4571, 0.25, 0.7823], ["F", "2e", 0.1585, 0.25, 0.9423], ["F", "2e", 0.5811, 0.25, 0.5185], ["F", "2e", 0.6251, 0.25, 0.0443], ["F", "4f", 0.1986, 0.0798, 0.6463], ["F", "4f", 0.332, 0.5363, 0.2107]], "relaxed_in": "r²SCAN", "starting_structure": "a guess, made by putting other elements into another crystal's structure, and relaxing or resizing it with learned potentials"}, "ground_state": {"method": "r²SCAN", "program": "dft", "energy_above_hull_meV_per_atom": 7, "magnetic_order": "none"}, "notes_on_the_results": {"notes": ["Where the asymmetry is near 1, Vzz's sign and axis say little.", "The remaining notes are on the crystal's structure and ground state.", "The crystal lies 7 meV per atom above another structure of this formula, one from the Materials Project in space group Pa-3."]}, "run_times": {"this_property": ["r²SCAN single point with electric field gradients (18 atoms, 160 k-points): 9 s on 16 vCPUs (AMD EPYC)."]}}